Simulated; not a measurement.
{"formula": "RbPmMo2O8", "space_group": "P-3m1", "property": "relaxed structure and formation energy", "method": {"name": "r²SCAN", "program": "our DFT code", "known_error": "On compounds of trivalent lanthanides with 4f in the core in our tests, it missed measured volumes by 1.5% and five formation enthalpies by 0.1 eV per atom on average. Its competing phases and elements may have used any of our builds. Put on one zero, their energies agreed within 0.13 meV per atom in nine of ten, but about one magnetic run in fifty ended in another state."}, "notes": ["A learned potential took the relaxation's first steps, and DFT finished it. No distortion of lower symmetry was looked for, except any that an order of spins or orbitals brings, so the crystal may be unstable against one.", "The hull is built from a list of measured and predicted phases of these elements, in the same method. Most of those were relaxed by a learned potential and then loosely by DFT, which in a few left the potential's cell as it was.", "The density takes Pm's mass number as 145.", "A label such as O1 counts that element's sites, in the structure's order.", "The formation energy is relative to bcc Rb, double hcp Pm, bcc Mo and O₂ molecules.", "Pm is calculated as trivalent, with its 4f electrons held in the core, so their moment and levels are left out. Its PAW file is pslibrary's, regenerated with an added f projector that was set by agreement with VASP.", "Holding 4f in the core leaves false steps in formation energy from one lanthanide to the next. In our tests against measurement, and relative to La₂O₃, the sesquioxides in plain r²SCAN are bound too weakly by 0.4 eV for each Pr, 0.25 for Nd and 0.1 for Sm, and too strongly by up to 0.1 for Tb to Er and 0.2 for Tm. Gd's and Lu's, with 4f in the valence, are 0.15 and 0.2 too weak on that scale. The steps are smaller in alloys. The energy above the hull mostly cancels these steps. A frozen 4f shell overstates the lanthanides' contraction. In our r²SCAN tests against measured cells, insulators' volumes were typically 2% too large with Pr or Nd and 1 to 2% too small with Dy to Tm, against 0.5% too large with Y, La or Lu.", "Promethium has no stable isotope, so this crystal is radioactive.", "The gap in r²SCAN is usually too narrow, but the 4f levels that are left out, above all Pr's and Tb's, can really lie inside a wide gap, and make the real one narrower still."], "structure": {"cell": {"a": 6.053, "c": 7.808}, "sites": [["Rb", "1a", 0, 0, 0], ["Pm", "1b", 0, 0, 0.5], ["Mo", "2d", "1/3", "2/3", 0.2375], ["O", "2d", "1/3", "2/3", 0.0171], ["O", "6i", 0.1726, 0.8274, 0.312]], "relaxed_in": "r²SCAN", "before_relaxation": {"source": "a calculated one from the Alexandria database", "space_group": "P-3m1", "cell": {"a": 6.136, "c": 8.021}, "sites": [["Rb", "1a", 0, 0, 0], ["Pm", "1b", 0, 0, 0.5], ["Mo", "2d", "1/3", "2/3", 0.2456], ["O", "2d", "1/3", "2/3", 0.0273], ["O", "6i", 0.1719, 0.8281, 0.3183]]}}, "values": {"formation_energy_eV_per_atom": -2.574, "energy_above_hull_meV_per_atom": 47, "band_gap_eV": 4.49, "gap_is_direct": false, "least_direct_gap_eV": 4.54, "density_g_per_cm3": 3.69, "volume_Å3_per_atom": 20.64, "magnetic_order_without_4f_moments": "none", "dimensions_of_bonding": 3, "is_polar": false, "nearest_neighbours_Å": {"Mo–O": 1.72, "Pm–O": 2.33, "Rb–O": 3.03}, "neighbours": {"Rb": "12 O (6 at 3.03 and 6 at 3.50 Å)", "Pm": "6 O at 2.33 Å [PmO₆ octahedron, angles 85 to 95°]", "Mo": "4 O (1 at 1.72 and 3 at 1.78 Å) [MoO₄ tetrahedron]", "O1": "1 Mo at 1.72 Å and 3 Rb at 3.50 Å", "O2": "1 Mo at 1.78 Å, 1 Pm at 2.33 Å and 1 Rb at 3.03 Å"}, "shortest_distances_of_other_pairs_Å": {"Rb–Pm": 3.9, "Rb–Mo": 3.96}, "lowest_mixture_of_other_formulas": [{"formula": "Pm2Mo3O12", "space_group": "C2/c", "share_of_atoms": 0.708, "formation_energy_eV_per_atom": -2.716, "structure_is_by_analogy": true}, {"formula": "Rb2MoO4", "space_group": "C2/m", "share_of_atoms": 0.292, "formation_energy_eV_per_atom": -2.275, "structure_is_from": "the Materials Project"}], "energy_above_that_mixture_meV_per_atom": 13}, "notes_on_the_results": {"notes": ["Through its 6 O, Pm shares corners with 6 Mo. Through its 4 O, Mo shares corners with 3 Pm. That count leaves out Rb.", "The crystal lies 47 meV per atom above another structure of this formula, one built by analogy with a form of RbPrMo₂O₈, in space group P4/nnc. That structure has a formation energy of −2.621 eV per atom and 15.9 Å³ per atom, and is listed with 24 atoms in its primitive cell. On its own mesh of k-points, that structure's gap is 4.3 eV in r²SCAN.", "No moments survive from a start with parallel spins.", "The band gap is indirect, from M to Γ. The least direct gap lies at Γ."]}, "run_times": {"relaxation_and_ground_state": ["The learned potential PET-OMat, first guess at the structure, which DFT may not use (12 atoms): 11 s on 4 vCPUs (AMD EPYC).", "Our DFT code, r²SCAN single point, 2 runs (12 atoms): 11 s (36 k-points, spin-polarised) and 25 s (144 k-points) on 4 vCPUs (Intel Xeon).", "Our DFT code, r²SCAN relaxation (12 atoms, 36 k-points, 6 steps): 16 s on 4 vCPUs (Intel Xeon).", "Our DFT code, r²SCAN single point with band energies, 2 runs (12 atoms, 36 k-points): 8 s (bands at 13 k-points) and 13 s (bands at 38 k-points) on 4 vCPUs (Intel Xeon).", "Together these used 5.6 vCPU-minutes."]}}